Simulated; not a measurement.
{"material": "Pt(111) on Sb₂O₃(100) (valentinite structure)", "family": "metal films on oxides and halides", "design": {"metal": "Pt(111)", "substrate": "Sb2O3(100)"}, "interface": "Pt(111) on Sb₂O₃(100) (valentinite structure)", "metal_structure": "fcc", "model": "A clean film on a clean face, at 0 K. It is strained to a common cell with at least six of its atoms to a layer, and never to a smaller one or a multiple of that, even where the two lattices match, so it usually meets the face at many different sites. The work of adhesion is the work to part them, or twice the metal's surface energy if that is less. The contact angle follows from it by the Young–Dupré equation.", "method": "r²SCAN+rVV10 with PAW at 450 eV, in the DFT code. The learned potential PET-MAD searched for the face's reconstruction and the film's placing, and DFT relaxed the lowest that it found, with the ceramic's lower half held and the film's outer layers rigid. There is no dipole correction. Each material's crystal and surface energy, and an insulator's band edges, were calculated once beforehand, and aren't among this design's timed runs.", "check_against_measurements": {"summary": "The work of adhesion was compared with published wetting, mostly read at second hand (Harding 1970, Ogino 1973, Li 1992, Gladkikh 2015, and others). Nearly all is of liquid drops, whose works were divided by 0.78, the median ratio of the liquids' measured tensions to the calculated surface energies. On 46 pairs, changes were 0.73 J/m² off, against 0.84 for predicting none, but changes of substrate alone were no better than predicting none, and Fe, Co and Ni on silica came out about 1 J/m² too low. So the least change is supported only for a change of metal. A single contact angle, fitted to all pairs, does better, at 0.60. Pairs that reacted in the laboratory were left out, though some are allowed here, such as Ti on MgO. The angle was not scored, and the height and the barrier are unchecked. Three pairs that were found later, on Y₂O₃ and BaTiO₃, were missed by 0.4 to 0.6 J/m², and leave those figures nearly as they are. Only 16 of the listed crystals were compared, so the rest are unchecked, as are films of Sb, Bi and compounds.", "properties": {"work of adhesion": {"bar": "missed, with an error in a change of 0.73 J/m² where at most 0.45 was allowed, and 73% of signs right where 80% were needed", "least_change_taken_as_resolved": "0.8 J/m²"}}, "failed": {"a work of adhesion's change between two substrates": "an error in a change of 0.68 J/m², against a bar of 0.45 and 0.60 for predicting no change"}}, "work_of_adhesion_J_per_m2": 0.99, "work_to_part_J_per_m2": 0.99, "work_to_part_before_sides_relax_J_per_m2": 1.15, "work_to_part_by_PET_MAD_J_per_m2": 0.58, "given_back_as_sides_relax_J_per_m2": {"film": 0.04, "ceramic": 0.11}, "contact_angle_degrees": 122, "metal_surface_energy_J_per_m2": 2.1, "ceramic_surface_energy_mean_of_both_faces_J_per_m2": 0.27, "first_layer_above_highest_ceramic_atom_angstrom": 2.11, "first_layer_to_nearest_ceramic_atom": {"Pt–Sb": {"least_angstrom": 2.56, "mean_angstrom": 3.45, "film_atoms": 10, "film_atoms_near_the_least": 4, "near_means_within_angstrom": 0.35}, "Pt–O": {"least_angstrom": 2.3, "mean_angstrom": 3.49, "film_atoms": 10, "film_atoms_near_the_least": 1, "near_means_within_angstrom": 0.35}}, "in_the_top_angstrom_of_a_cell_of_the_bare_face": "2 Sb and 4 O", "area_angstrom2": 66.7, "film_principal_strains": [0.0645, -0.0617], "angle_as_laid_between_film_shortest_in_plane_bond_and_face_shortest_repeat_degrees": 0.0, "k_mesh": [5, 2, 1], "electron_barrier_with_HSE06_edges_eV": 1.72, "ceramic_HSE06_gap_on_its_mesh_eV": 2.91, "barrier_range_over_the_middle_atoms_eV": 0.45, "barrier_definition": "The bulk's HSE06 conduction edge, lined up on the electrostatic potential at the slab's middle atoms, less the slab's r²SCAN+rVV10 Fermi level. The range is the span of those atoms' line-ups. That span is between single sites of a thin, relaxed slab, and isn't the mean's error. In 173 test designs the innermost atoms alone moved the mean by at most about 0.25 eV.", "bulk_HSE06_and_r2SCAN_edges_seconds_on_16_CPUs": 100, "crystals": ["Sb₂O₃ is indexed in Pccn, with a = 4.893 Å, b = 12.367 Å, c = 5.390 Å, as DFT relaxed it. It started from the Crystallography Open Database's entry 9007587, which PET-MAD relaxed first."], "structure_relaxed_by_PET_MAD": {"cell_angstrom": [[0.0, 5.39, 0.0], [-12.367, 0.0, 0.0], [0.0, 0.0, 29.212]], "elements": ["Sb", "Sb", "O", "O", "O", "O", "O", "O", "Sb", "Sb", "Sb", "Sb", "O", "O", "O", "O", "O", "O", "Sb", "Sb", "Sb", "Sb", "O", "O", "O", "O", "O", "O", "Sb", "Sb", "Sb", "Sb", "O", "O", "O", "O", "O", "O", "Sb", "Sb", "Pt", "Pt", "Pt", "Pt", "Pt", "Pt", "Pt", "Pt", "Pt", "Pt", "Pt", "Pt", "Pt", "Pt", "Pt", "Pt", "Pt", "Pt", "Pt", "Pt", "Pt", "Pt", "Pt", "Pt", "Pt", "Pt", "Pt", "Pt", "Pt", "Pt", "Pt", "Pt", "Pt", "Pt", "Pt", "Pt", "Pt", "Pt", "Pt", "Pt"], "positions_angstrom": [[-10.75, 0.976, 5.501], [-7.805, 3.672, 5.5], [-11.694, 4.693, 6.047], [-6.862, 1.998, 6.046], [-9.131, 0.167, 6.309], [-9.425, 2.862, 6.309], [-6.919, 4.584, 7.04], [-11.635, 1.888, 7.042], [-7.651, 0.999, 7.525], [-10.904, 3.694, 7.527], [-4.608, 4.412, 7.855], [-1.578, 1.716, 7.853], [-5.47, 0.794, 8.401], [-0.717, 3.489, 8.399], [-3.106, 5.287, 8.916], [-3.081, 2.593, 8.913], [-0.725, 0.786, 9.392], [-5.461, 3.481, 9.393], [-1.575, 4.426, 9.948], [-4.608, 1.731, 9.948], [-10.741, 0.912, 10.432], [-7.801, 3.708, 10.41], [-11.603, 4.56, 10.995], [-6.864, 1.982, 10.956], [-9.166, 0.1, 11.382], [-9.216, 2.803, 11.542], [-6.848, 4.686, 11.893], [-11.524, 1.795, 12.055], [-7.753, 1.065, 12.49], [-10.814, 3.625, 12.597], [-4.717, 4.508, 12.539], [-1.394, 1.52, 12.835], [-5.399, 0.861, 13.271], [-0.655, 3.359, 13.333], [-3.027, 5.215, 13.574], [-2.924, 2.525, 13.816], [-0.727, 0.58, 14.495], [-5.419, 3.525, 14.084], [-1.831, 4.204, 14.74], [-4.574, 1.876, 14.752], [-3.33, 9.181, 16.951], [-3.303, 6.465, 16.914], [-5.848, 4.936, 16.945], [-5.895, 7.646, 16.959], [-8.233, 6.266, 16.84], [-10.54, 4.923, 16.774], [-8.233, 8.973, 16.83], [-10.538, 7.624, 16.78], [-0.553, 6.281, 16.713], [-0.533, 8.939, 16.87], [-1.682, 9.746, 19.193], [-1.673, 7.05, 19.063], [-4.201, 5.216, 19.216], [-4.191, 7.914, 19.219], [-6.704, 6.27, 19.226], [-9.168, 4.767, 19.195], [-6.702, 8.968, 19.219], [-9.156, 7.46, 19.195], [-11.617, 5.966, 19.105], [-11.587, 8.653, 19.172], [-0.139, 4.379, 21.445], [-0.139, 7.074, 21.445], [-2.612, 5.457, 21.445], [-2.612, 8.152, 21.445], [-5.085, 6.535, 21.445], [-7.559, 4.918, 21.445], [-5.085, 9.23, 21.445], [-7.559, 7.613, 21.445], [-10.032, 5.996, 21.445], [-10.032, 8.691, 21.445], [-3.436, 9.409, 23.712], [-3.436, 6.714, 23.712], [-5.91, 5.098, 23.712], [-5.91, 7.792, 23.712], [-8.383, 6.176, 23.712], [-10.856, 4.559, 23.712], [-8.383, 8.87, 23.712], [-10.856, 7.253, 23.712], [-0.963, 5.636, 23.712], [-0.963, 8.331, 23.712]]}, "structure_relaxed_by_DFT": {"cell_angstrom": [[0.0, 5.39, 0.0], [-12.367, 0.0, 0.0], [0.0, 0.0, 29.212]], "elements": ["Sb", "Sb", "O", "O", "O", "O", "O", "O", "Sb", "Sb", "Sb", "Sb", "O", "O", "O", "O", "O", "O", "Sb", "Sb", "Sb", "Sb", "O", "O", "O", "O", "O", "O", "Sb", "Sb", "Sb", "Sb", "O", "O", "O", "O", "O", "O", "Sb", "Sb", "Pt", "Pt", "Pt", "Pt", "Pt", "Pt", "Pt", "Pt", "Pt", "Pt", "Pt", "Pt", "Pt", "Pt", "Pt", "Pt", "Pt", "Pt", "Pt", "Pt", "Pt", "Pt", "Pt", "Pt", "Pt", "Pt", "Pt", "Pt", "Pt", "Pt", "Pt", "Pt", "Pt", "Pt", "Pt", "Pt", "Pt", "Pt", "Pt", "Pt"], "positions_angstrom": [[-10.75, 0.976, 5.501], [-7.805, 3.672, 5.5], [-11.694, 4.693, 6.047], [-6.862, 1.998, 6.046], [-9.131, 0.167, 6.309], [-9.425, 2.862, 6.309], [-6.919, 4.584, 7.04], [-11.635, 1.888, 7.042], [-7.651, 0.999, 7.525], [-10.904, 3.694, 7.527], [-4.608, 4.412, 7.855], [-1.578, 1.716, 7.853], [-5.47, 0.794, 8.401], [-0.717, 3.489, 8.399], [-3.106, 5.287, 8.916], [-3.081, 2.593, 8.913], [-0.725, 0.786, 9.392], [-5.461, 3.481, 9.393], [-1.575, 4.426, 9.948], [-4.608, 1.731, 9.948], [-10.723, 0.924, 10.494], [-7.807, 3.705, 10.45], [-11.592, 4.577, 11.054], [-6.87, 1.992, 11.009], [-9.161, 0.111, 11.453], [-9.24, 2.813, 11.567], [-6.843, 4.688, 11.918], [-11.516, 1.802, 12.113], [-7.724, 1.056, 12.548], [-10.797, 3.64, 12.646], [-4.715, 4.484, 12.526], [-1.345, 1.516, 12.816], [-5.38, 0.836, 13.281], [-0.651, 3.356, 13.332], [-3.039, 5.185, 13.568], [-2.903, 2.501, 13.806], [-0.715, 0.54, 14.452], [-5.428, 3.468, 14.026], [-1.821, 4.198, 14.718], [-4.556, 1.864, 14.74], [-3.29, 9.174, 16.91], [-3.276, 6.459, 16.886], [-5.802, 4.924, 16.937], [-5.839, 7.625, 16.933], [-8.196, 6.24, 16.826], [-10.529, 4.887, 16.785], [-8.197, 8.946, 16.849], [-10.527, 7.587, 16.776], [-0.536, 6.247, 16.724], [-0.539, 8.909, 16.83], [-1.676, 9.75, 19.154], [-1.664, 7.054, 19.05], [-4.202, 5.198, 19.17], [-4.191, 7.898, 19.172], [-6.7, 6.272, 19.192], [-9.149, 4.768, 19.162], [-6.692, 8.963, 19.174], [-9.147, 7.461, 19.149], [-11.592, 5.971, 19.095], [-11.577, 8.662, 19.124], [-0.171, 4.396, 21.393], [-0.171, 7.09, 21.393], [-2.644, 5.473, 21.393], [-2.644, 8.168, 21.393], [-5.117, 6.551, 21.393], [-7.591, 4.934, 21.393], [-5.117, 9.246, 21.393], [-7.591, 7.629, 21.393], [-10.064, 6.012, 21.393], [-10.064, 8.707, 21.393], [-3.468, 9.426, 23.66], [-3.468, 6.731, 23.66], [-5.942, 5.114, 23.66], [-5.942, 7.809, 23.66], [-8.415, 6.192, 23.66], [-10.888, 4.575, 23.66], [-8.415, 8.887, 23.66], [-10.888, 7.27, 23.66], [-0.995, 5.653, 23.66], [-0.995, 8.348, 23.66]]}, "notes_on_the_results": {"warnings": ["The ceramic itself would cleave for less than the work of adhesion, at 0.54 J/m²."]}, "run_times": ["search of a film's placings with PET-MAD (80 atoms): 81 s on 16 vCPUs (AMD EPYC).", "r²SCAN+rVV10 relaxation of a slab, 5 runs (40 to 80 atoms): 34 to 197 s each on 16 vCPUs (AMD EPYC, Intel Xeon).", "r²SCAN+rVV10 levels of a slab (80 atoms): 47 s on 16 vCPUs (AMD EPYC)."]}